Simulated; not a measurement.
{"fragment": "cyclo[C(CH2CH3)(SiCl2)CHCHCHCH]", "formula": "SiC7H9Cl2", "face": "NiSi(111)", "about": "Part of a network of reactions for the thermal atomic layer deposition of NiSi on itself. The slab was cut from the crystal at rev-vdW-DF2's lattice (a = 5.156, b = 3.364, c = 5.600 Å), and is 8.2 Å thick, with its lowest 57% of atoms held and Ni and Si outermost. In rev-vdW-DF2 it had the lowest surface energy, by only 1 to 3%, of 39 endings of 9 low-index faces that aren't polar, each in its smallest cell, at chemical potentials midway between those of the film's equilibria with its two neighbouring solids. In rev-vdW-DF2's tests of this slab with Cl, CO and an adatom, a finer k-mesh than the energies' moved an energy of adsorption by up to 0.01 eV (0.8%), a wider cell (where the site was the same) by 0.009 eV (0.7%), and more held layers by 0.03 eV (2.3%), where the percentages are of those energies' mean size.", "method": "Plane-wave PAW DFT. rev-vdW-DF2 made the structures and vibrations, from starts that learned potentials proposed, and r²SCAN+rVV10, optB88-vdW and RPBE are single points on those structures. optB88-vdW is close kin to rev-vdW-DF2, so their agreement shows little, and RPBE has no dispersion, so it binds large fragments too weakly. A star marks what is adsorbed. Each fragment is alone in its cell on a clean face, where a film that grows is crowded and rough. Energies are electronic, with no zero-point energy unless they say so. The slab is Ni56Si64, with its lowest 68 atoms held, in a cell of 1.54 nm² by 27.5 Å, with a dipole correction. Its k-mesh is 2×2 shifted for structures and 3×3 shifted for energies, which are extrapolated from a Gaussian smearing of 0.2 eV. Each energy had a search for lower electronic states. rev-vdW-DF2's also tested for a magnet, and the other methods have spin only where it found one. Free molecules and solids were relaxed in rev-vdW-DF2 too, in cells and meshes of their own, and each method has one cutoff for them and the slab. Atoms count as bonded within 1.22 times the sum of their covalent radii plus 0.1 Å, and hollows of different stacking aren't told apart. Wavenumbers are with the slab held still, so by the reduced mass the stretch of a bond to one of its atoms is too low, by up to about half where that atom is much the lighter.", "search": "The learned potential PET-MAD relaxed 112 starts, which were made by docking it at random sites. It then tried 96 changes to the lowest. Another learned potential relaxed 144 more starts. DFT relaxed 4 of the proposed structures.", "known_errors": ["Against 9 binding energies of H, O and small molecules on Ru, Rh and Ir, derived from measurements, the mean absolute error was 0.33 eV (29% of the mean size) in rev-vdW-DF2, 0.49 (43%) in r²SCAN+rVV10, 0.33 (29%) in optB88-vdW and 0.29 (25%) in RPBE. In rev-vdW-DF2, all of them were too strong. RPBE's error is mostly that of NH₃ and two alkanes, which it binds too weakly or not at all. In rev-vdW-DF2, 7 differences between them of over 0.2 eV (0.61 on average) were 25% off, and 100% had the right sign. So rev-vdW-DF2 missed our pass mark (0.2 eV and 25%, with differences under 50% off and 85% right in sign). Trends between faces are barely tested. No measured case had a halogen, a precursor or a large ligand, or was on Mo or a compound.", "A random 75 early fragments were searched again, about three times as hard and from another seed. In rev-vdW-DF2 that found a state over 0.1 eV lower (3% of a mean formation energy) in 6 of them, by at most 0.8 eV. The larger ones among them had had about 50 to 65 starts on PET-MAD, where later ones have 112."], "first_starts_that_became_something_else_on_PET-MAD": {"cyclo[C(CH2CH3)(SiCl)CHCHCHCH]* + Cl*": 10, "(EtCp)* + SiCl2*": 9, "cyclo[C(CH2CH3)CH(SiCl2)CHCHCH]*": 6, "[CH3][CH2][C]12[CH][CH][CH][CH]1[Si]2[Cl]* + Cl*": 2, "others": 3}, "formation_energy_eV": {"reaction": "7 CH4(g) + SiH4(g) + 2 HCl(g) → cyclo[C(CH2CH3)(SiCl2)CHCHCHCH]* + 12.5 H2(g)", "rev-vdW-DF2": 3.18, "r²SCAN+rVV10": 3.82, "optB88-vdW": 3.09, "RPBE": 6.14, "range": "3.05 eV, 75% of their mean size (0.73 eV without RPBE)", "signs": "agree"}, "in_rev-vdW-DF2": {"bonded": "Si to 1 Ni; Cl to 1 Si; C to 1 Si (×2)", "bonds_to_the_slab_Å": {"Si9–Ni(s)": [2.19], "Cl11–Si(s)": [2.31], "C12–Si(s)": [1.98], "C14–Si(s)": [1.96]}, "own_bonds_Å": {"C1–C5": 1.53, "C5–C8": 1.55, "C8–Si9": 1.93, "Si9–Cl10": 2.09, "Si9–Cl11": 2.38, "C8–C12": 1.56, "C12–C14": 1.58, "C14–C16": 1.49, "C8–C18": 1.51, "C16–C18": 1.34}, "bader_charge_e": -1.3, "bader_charges_e": {"C1": 0.03, "C5": 0.05, "C8": -0.6, "Si9": 1.8, "Cl10": -0.74, "Cl11": -0.7, "C12": -0.57, "C14": -0.57, "C16": -0.04, "C18": -0.06}, "work_function_eV": {"clean": 4.92, "with_it": 4.53}, "d_band_centre_of_the_bonded_atoms_when_clean_eV": -2.01, "largest_move_of_a_slab_atom_Å": 0.36, "poses_and_their_eV_above_it_on_the_structures_mesh": [["Si to 1 Ni; Cl to 1 Si; C to 1 Si (×2)", 0.0], ["Si to 1 Ni; Cl to 1 Si; C to 1 Si (×2)", 0.04], ["Si to 1 Ni; C to 1 Si (×3)", 0.08], ["Si to 1 Ni; C to 1 Si (×2)", 0.15]], "structure_Å": "C1 0.00 0.00 4.84; H2 -0.31 -0.96 5.27; H3 -0.82 0.36 4.20; H4 0.12 0.72 5.66; C5 1.31 -0.13 4.05; H6 1.60 0.86 3.67; H7 2.11 -0.45 4.73; C8 1.22 -1.11 2.86; Si9 2.92 -1.36 1.99; Cl10 4.18 -2.42 3.28; Cl11 3.97 0.77 2.21; C12 0.18 -0.69 1.77; H13 -0.22 0.31 1.98; C14 -0.97 -1.77 1.82; H15 -1.93 -1.33 2.19; C16 -0.44 -2.80 2.75; H17 -0.98 -3.73 2.97; C18 0.76 -2.48 3.27; H19 1.32 -3.10 3.97; Ni(s) 3.05 -1.62 -0.19; Si(s) 4.33 0.36 -0.04; Si(s) 0.94 -0.65 -0.05; Si(s) -1.36 -2.55 0.06"}, "run_times": ["a search for a fragment's poses with the learned potential PET-MAD (139 atoms): 1,125 s on 16 vCPUs (AMD EPYC).", "relaxations with a learned potential, and not DFT (139 atoms): 17 s on one shared H100.", "rev-vdW-DF2 relaxation of a slab, 5 runs (120 to 139 atoms): 55 to 626 s each on 16 vCPUs (AMD EPYC).", "rev-vdW-DF2 single point on a slab, with a search for lower electronic states, 3 runs (120 to 139 atoms): 36 to 941 s each on 16 vCPUs (AMD EPYC).", "r²SCAN+rVV10 single point on a slab, with a search for lower electronic states, 2 runs (120 to 139 atoms): 214 to 400 s each on 16 vCPUs (AMD EPYC).", "optB88-vdW single point on a slab, with a search for lower electronic states, 2 runs (120 to 139 atoms): 69 to 160 s each on 16 vCPUs (AMD EPYC).", "RPBE single point on a slab, with a search for lower electronic states, 2 runs (120 to 139 atoms): 54 to 103 s each on 16 vCPUs (AMD EPYC).", "rev-vdW-DF2 force constants of an adsorbate by finite differences in the DFT code, 4 runs (139 atoms): 1,031 to 1,376 s each on 16 vCPUs (AMD EPYC)."]}